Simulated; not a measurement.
{"formula": "CaYTe2", "space_group": "R-3m", "property": "plasma frequency and Fermi velocity", "method": {"name": "r²SCAN+rVV10", "program": "The DFT code and BoltzTraP2 26.3.1", "known_error": "In our tests on 28 metals, its plasma frequencies missed the measured ones by 13% in the median and were mostly too high, most of all in the magnets Fe and FeSn, at 1.7 and 2.6 times the measured."}, "notes": ["BoltzTraP2 interpolated the bands from 169 irreducible k-points. The sums over the Fermi surface are at 300 K, without spin–orbit coupling. The plasma frequency is Drude's, unscreened. All electrons are taken to have one mean free path λ, which isn't calculated. Correlations that make electrons heavier are left out."], "values": {"plasma_frequency_eV": 3.94, "rms_fermi_velocity_1e5_m_per_s": 6.5, "resistivity_times_mean_free_path_1e-16_ohm_m2": 21.5, "lowest_plasma_frequency_eV": 3.32, "highest_plasma_frequency_eV": 4.21, "resistivity_times_mean_free_path_along_best_axis_1e-16_ohm_m2": 19.0, "resistivity_times_mean_free_path_along_worst_axis_1e-16_ohm_m2": 29.3}, "structure": {"cell": {"a": 4.369, "c": 21.826}, "sites": [["Ca", "3a", 0, 0, 0], ["Y", "3b", 0, 0, 0.5], ["Te", "6c", 0, 0, 0.2488]], "relaxed_in": "r²SCAN+rVV10", "starting_structure": "a calculated one from the Alexandria database"}, "ground_state": {"method": "r²SCAN+rVV10", "program": "dft", "energy_above_hull_meV_per_atom": 29, "magnetic_order": "none"}, "notes_on_the_results": {"notes": ["The plasma frequency is 4.21 eV in the ab plane and 3.32 along c, with a root mean square of 3.94. On their own k-mesh, these sums have 0.42 states per eV and atom at the Fermi level.", "The resistivity times λ is 19.0 × 10⁻¹⁶ Ω m² in the ab plane and 29.3 along c, with a harmonic mean of 21.5."]}, "run_times": {"this_property": ["r²SCAN+rVV10 single point with band energies, 2 runs (4 atoms, 392 k-points): 15 s (bands at 88 k-points) and 19 s (bands at 169 k-points) on 4 vCPUs (Intel Xeon).", "r²SCAN+rVV10 single point with band energies (4 atoms, 392 k-points, bands at 320 k-points): 7 s on 16 vCPUs (AMD EPYC).", "BoltzTraP2, band interpolation and Boltzmann transport, 2 runs (4 atoms, 3 bands): 7 s (88 irreducible k-points) and 7 s (169 irreducible k-points) on 4 vCPUs (AMD EPYC).", "Together these used 5.1 vCPU-minutes."]}}